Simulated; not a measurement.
{"formula": "Rb2KPaF8", "space_group": "I-4m2", "property": "refractive index and optical absorption", "method": {"name": "r²SCAN by independent particles, moved to HSE06's gap, without excitons, local fields, phonons or spin–orbit coupling", "program": "dft", "known_error": "In our tests on 54 crystals with direct gaps over 1.2 eV, it missed the refractive index measured below the gap by 3% on average, while Abbe numbers were about a quarter too high, and absorption near the edge was often only half the measured."}, "notes": ["If p, d or f levels of Pa form a band edge, spin–orbit coupling mixes them, which can brighten a weak or forbidden transition, though not one that parity forbids. r²SCAN misplaces the f levels of Pa, so the transitions from or to them are unreliable.", "The onsets share the error of HSE06's gap. In our three tests on gaps that end in an empty f level, HSE06 without spin–orbit coupling lay 0 to 1.1 eV above the measured optical gap.", "The remaining notes are on the crystal's structure and ground state.", "Few compounds of Pa have been made, so a missing competing phase is likelier than usual.", "Where empty 5f levels set the gap, that in r²SCAN can be far narrower than a hybrid functional's, and we haven't tested it against measurement.", "With spin–orbit coupling a gap in r²SCAN is usually too narrow, so it needn't be nearer the real one than the gap without."], "caution": "Some of these results are doubtful; see the notes after them.", "structure": {"cell": {"a": 6.147, "c": 11.865}, "sites": [["Rb", "2a", 0, 0, 0], ["Rb", "2c", 0, 0.5, 0.25], ["K", "2b", 0, 0, 0.5], ["Pa", "2d", 0, 0.5, 0.75], ["F", "16j", 0.2055, 0.2896, 0.642]], "relaxed_in": "r²SCAN", "starting_structure": "a calculated one from the Alexandria database"}, "values": {"refractive_index_at_long_wavelengths": 1.48, "electronic_permittivity": 2.18, "refractive_index_at_589_nm": 1.49, "birefringence_at_long_wavelengths": 0.0, "birefringence_at_589_nm": 0.0, "abbe_number": 65, "onset_of_direct_absorption_at_1_per_μm_eV": 6.87, "onset_above_band_gap_eV": 0.09, "onset_of_direct_absorption_at_10_per_μm_eV": 7.0, "direct_absorption_at_589_nm_per_μm": 0, "efficiency_of_an_ideal_solar_cell_0.5_μm_thick_by_direct_absorption_percent": 0.0}, "ground_state": {"method": "r²SCAN", "program": "dft", "energy_above_hull_meV_per_atom": 3, "magnetic_order": "none"}, "notes_on_the_results": {"notes": ["Every transition is moved up by 1.69 eV, which makes the least direct gap 6.78 eV, as in HSE06. That is also its band gap.", "The transition across r²SCAN's least direct gap, at Γ, is forbidden or nearly so: its Kane energy 2|p|²/m is under 0.01 eV. The first transition at that point whose mean Kane energy is 1 eV or more lies 2.28 eV higher.", "The polarisations' onsets lie close together: their spread, from where one reaches 1 per μm to where all do, is 0.03 eV.", "Up to 14 eV, the mean ε₂, smoothed by 0.1 eV, has 6 peaks, of which the lowest in energy and the most prominent are 1.6 at 7.1 eV, 2.9 at 7.5 eV, 2.1 at 8.9 eV and 2.2 at 10.4 eV.", "Spin–orbit coupling, which is left out, narrows the least direct gap by 0.17 eV, and may move the onsets by as much."]}, "run_times": {"this_property": ["HSE06 single point with band energies (12 atoms, 3×3×3 k-mesh, bands at 7 k-points): 55 s on 16 vCPUs (AMD EPYC).", "r²SCAN single point with independent-particle optics (12 atoms, 75 k-points, 105 bands, k·p interpolation between the k-points): 23 s on 4 vCPUs (AMD EPYC).", "r²SCAN single point with independent-particle optics (12 atoms, 75 k-points, 1 k-point for the optics, 39 empty bands): 9 s on 4 vCPUs (AMD EPYC).", "Together these used 17 vCPU-minutes."]}}